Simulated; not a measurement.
{"formula": "ZrNi2B2", "space_group": "Cmc2_1", "property": "relaxed structure and formation energy", "method": {"name": "r²SCAN", "program": "dft", "known_error": "On alloys and other crystals with few anions or none in our tests, it missed measured formation enthalpies by 0.05 eV per atom and volumes by 1.5% on average. Its competing phases and elements may have used any of our builds. Put on one zero, their energies agreed within 0.13 meV per atom in nine of ten, but about one magnetic run in fifty ended in another state."}, "notes": ["A learned potential took the relaxation's first steps, and DFT finished it. No distortion of lower symmetry was looked for, except any that an order of spins or orbitals brings, so the crystal may be unstable against one.", "The hull is built from a list of measured and predicted phases of these elements, in the same method. Most of those were relaxed by a learned potential and then loosely by DFT, which in a few left the potential's cell as it was.", "In our tests the cohesive energies of 22 transition metals missed by 0.4 eV per atom on average, and a compound carries its elements' errors in proportion.", "The states at the Fermi level are averaged over about 0.1 eV.", "A label such as Ni1 counts that element's sites, in the structure's order."], "structure": {"cell": {"a": 3.346, "b": 9.758, "c": 6.38}, "sites": [["Zr", "4a", 0, 0.0826, 0], ["Ni", "4a", 0, 0.1939, 0.392], ["Ni", "4a", 0, 0.3811, 0.1466], ["B", "4a", 0, 0.2594, 0.6982], ["B", "4a", 0, 0.4257, 0.8112]], "relaxed_in": "r²SCAN", "before_relaxation": {"source": "a calculated one from the Alexandria database", "space_group": "Cmc2_1", "cell": {"a": 3.352, "b": 9.844, "c": 6.435}, "sites": [["Zr", "4a", 0, 0.0832, 0], ["Ni", "4a", 0, 0.1934, 0.3923], ["Ni", "4a", 0, 0.381, 0.148], ["B", "4a", 0, 0.2604, 0.699], ["B", "4a", 0, 0.4258, 0.8111]]}}, "values": {"formation_energy_eV_per_atom": -0.642, "energy_above_hull_meV_per_atom": 52, "cohesive_energy_eV_per_atom": 6.12, "band_gap_eV": 0.0, "states_at_fermi_level_per_eV_per_atom": 0.58, "unenhanced_sommerfeld_coefficient_mJ_per_K2_per_mol_of_atoms": 1.38, "density_g_per_cm3": 7.34, "volume_Å3_per_atom": 10.41, "magnetic_order": "none", "dimensions_of_bonding": 3, "is_polar": true, "nearest_neighbours_Å": {"B–B": 1.78, "Ni–B": 2.06, "Zr–B": 2.57}, "neighbours": {"Zr": "7 B (2 at 2.57, 1 at 2.59 and 4 at 2.60 Å), 9 Ni at 2.73 to 3.06 Å and 2 Zr at 3.35 Å", "Ni1": "5 B (1 at 2.06, 2 at 2.10 and 2 at 2.13 Å), 3 Ni (1 at 2.41 and 2 at 2.44 Å) and 4 Zr (1 at 2.73, 1 at 2.78 and 2 at 2.83 Å)", "Ni2": "4 B (1 at 2.16, 1 at 2.18 and 2 at 2.19 Å), 3 Ni (1 at 2.41 and 2 at 2.44 Å) and 5 Zr (2 at 2.75, 2 at 2.83 and 1 at 3.06 Å) [NiB₄ tetrahedron, angles 100 to 118°]", "B1": "1 B at 1.78 Å, 5 Ni (1 at 2.06, 2 at 2.13 and 2 at 2.19 Å) and 3 Zr (1 at 2.59 and 2 at 2.60 Å)", "B2": "1 B at 1.78 Å, 4 Ni (2 at 2.10, 1 at 2.16 and 1 at 2.18 Å) and 4 Zr (2 at 2.57 and 2 at 2.60 Å)"}, "lowest_mixture_of_other_formulas": [{"formula": "Zr3Ni20B6", "space_group": "Fm-3m", "share_of_atoms": 0.58, "formation_energy_eV_per_atom": -0.426, "structure_is_from": "the Materials Project"}, {"formula": "ZrB2", "space_group": "P6/mmm", "share_of_atoms": 0.42, "formation_energy_eV_per_atom": -1.063, "structure_is_from": "the Materials Project"}], "energy_above_that_mixture_meV_per_atom": 52}, "notes_on_the_results": {"notes": ["The formation energy is relative to ω-Zr (lower in r²SCAN than its usual form), ferromagnetic fcc Ni and α-rhombohedral B.", "Another structure of this formula, one from Alexandria in space group I4/mmm, lies 22 meV per atom below the crystal. That structure has a formation energy of −0.664 eV per atom and 10.3 Å³ per atom, and is listed with 5 atoms in its primitive cell. On its own mesh of k-points, that structure's gap is zero in r²SCAN.", "No lower state came from starting with parallel or opposed spins."]}, "run_times": {"relaxation_and_ground_state": ["The learned potential PET-OMat, first guess at the structure, which DFT may not use (10 atoms): 10 s on 4 vCPUs (AMD EPYC).", "r²SCAN single point, 8 runs (10 atoms): from 17 s (96 k-points, spin-polarised) to 41 s (864 k-points) on 4 vCPUs (Intel Xeon), summing to 3.5 min.", "r²SCAN single point, 4 runs (spin-polarised, light settings): from 13 s (10 atoms, 324 k-points) to 53 s (20 atoms, 200 k-points) on 16 vCPUs (Intel Xeon), summing to 1.8 min.", "r²SCAN relaxation (10 atoms, 400 k-points, 6 steps): 15 s on 16 vCPUs (Intel Xeon).", "r²SCAN single point with band energies (10 atoms, 432 k-points, bands at 333 k-points): 25 s on 16 vCPUs (Intel Xeon).", "Together these used 54 vCPU-minutes."]}}